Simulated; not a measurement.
{"formula": "GeVTe6", "space_group": "C2/m", "property": "surface energy and band edges", "of": {"face": "(1 0 0)", "termination": "2 Te, with 2 Te at 0.49 Å and Te at 0.88 Å beneath it as cut"}, "method": {"name": "r²SCAN+rVV10 on a slab, with HSE06 for the band edges that are marked so", "program": "dft", "known_error": "Magnets with a gap are untested, and on ten faces of other crystals ionisation energies were on average 0.8 eV too low in r²SCAN and 0.4 eV off in HSE06, and up to 1.7 and 1.1 too low."}, "notes": ["The slab was started in the crystal's magnetic order, and no other was tried at the face.", "Layers, chains or molecules can stay where the learned potential left them, with forces under the limit, so the outer atoms' moves are unsure.", "The moments are sizes, for each element's outermost atoms, however deep those lie. Each is within a sphere whose radius is about 0.4 of its atom's shortest bond, so a change in that bond at the face changes the value by that alone.", "The cut breaks no bond between nearest neighbours.", "The slab's atoms weren't shaken in DFT, so any distortion that orders the orbitals at the face may have been missed. In our tests with a U on six faces whose ions have a choice of orbitals, shaking lowered two surface energies, by 12 and 23%.", "The slab is bare and stoichiometric. A learned potential (PET-OMat) chose its cut and starting positions, from which r²SCAN+rVV10 relaxed it, with its middle held. A reconstruction may have been missed.", "The values leave out spin–orbit coupling.", "The remaining notes are on the crystal's structure and ground state.", "r²SCAN+rVV10 can choose the wrong magnetic order, or give one to a crystal that really has none."], "caution": "The crystal's structure or ground state is in some doubt; see the notes after the results.", "structure": {"cell": {"a": 14.208, "b": 3.934, "c": 17.427, "beta": 105.24}, "sites": [["Ge", "4i", 0.221, 0, 0.4054], ["V", "4i", 0.2339, 0, 0.2602], ["Te", "4i", 0.0917, 0, 0.1165], ["Te", "4i", 0.1285, 0, 0.6526], ["Te", "4i", 0.1809, 0, 0.8159], ["Te", "4i", 0.3449, 0, 0.9828], ["Te", "4i", 0.3755, 0, 0.5379], ["Te", "4i", 0.4103, 0, 0.7457]], "relaxed_in": "r²SCAN+rVV10", "starting_structure": "a calculated one from the Open Quantum Materials Database", "slab": {"atoms": 48, "thickness_A": 20.6, "surface_cell": {"a": 3.93, "b": 17.43, "gamma": 90.0}}}, "values": {"surface_energy_J_per_m2": 0.18, "ionisation_energy_eV": 4.76, "electron_affinity_eV": 4.54, "ionisation_energy_hse06_eV": 4.8, "electron_affinity_hse06_eV": 4.42, "gap_at_face_eV": 0.22, "tensile_surface_stress_averaged_over_directions_N_per_m": 0.0, "outer_atoms_move_out_from_slab_middle_A": {"Te": 0.03}, "moment_within_spheres_of_topmost_atoms_μB": {"V": 1.42}, "their_moment_within_spheres_in_the_crystal_μB": {"V": 1.42}}, "ground_state": {"method": "r²SCAN+rVV10", "program": "dft", "energy_above_hull_meV_per_atom": 30, "magnetic_order": "antiferromagnetic"}, "notes_on_the_results": {"notes": ["The remaining notes are on the crystal's structure and ground state.", "In rougher runs, whose k-points may differ, another magnetic order lies only 2.2 meV per V above the one that is given, and has a gap in r²SCAN+rVV10 that is about 0.3 eV narrower.", "Calculated moments can open a gap as narrow as this crystal's in one that is really a metal, as r²SCAN's do in TaSe₂, though a real gap may also be wider."]}, "run_times": {"this_property": ["The learned potential PET-OMat, first guess at the structure, which DFT may not use (16 atoms): 10 s on 4 vCPUs (Intel Xeon).", "The learned potential PET-OMat, screening and relaxations of candidate slabs, 3 runs (at most 96 atoms): from 73 s (1 face) to 7.0 min (15 faces) on 16 vCPUs (AMD EPYC), summing to 9.9 min.", "r²SCAN+rVV10 relaxation in a fixed cell, 6 runs (12 k-points, spin-polarised, cell with vacuum): from 2.2 min (32 atoms, 7 steps) to 11 min (48 atoms, 8 steps) on 16 vCPUs (Intel Xeon), summing to 31 min.", "r²SCAN+rVV10 single point, 12 runs (spin-polarised): from 28 s (32 atoms, 5 k-points, cell with vacuum) to 5.7 min (48 atoms, 16 k-points, cell with vacuum) on 16 vCPUs, summing to 28 min.", "r²SCAN+rVV10 single point with band energies, 5 runs (spin-polarised): from 20 s (16 atoms, 24 k-points, bands at 1 k-point) to 9.7 min (48 atoms, 16 k-points, bands at 24 k-points, cell with vacuum) on 16 vCPUs (Intel Xeon), summing to 24 min.", "HSE06 single point with band energies (16 atoms, 24 k-points, bands at 9 k-points, spin-polarised): 4.6 min on 16 vCPUs (Intel Xeon).", "PBEsol+U single point, 5 runs (16 atoms, 12 k-points, spin-polarised): 19 to 34 s each on 4 vCPUs (AMD EPYC), summing to 2.0 min.", "PBEsol+U search for the lowest filling of the orbitals (16 atoms, 12 k-points, spin-polarised, light settings): 31 s on 4 vCPUs (AMD EPYC).", "HSE06 single point (16 atoms, 24 k-points, spin-polarised): 14 min on 16 vCPUs (AMD EPYC).", "HSE06 single point with band energies (16 atoms, 24 k-points, bands at 5 k-points, spin-polarised): 3.3 min on 16 vCPUs (AMD EPYC).", "HSE06 single point, 3 runs (32 atoms, 5 k-points, spin-polarised, cell with vacuum): 6.0 to 7.7 min each on 16 vCPUs (Intel Xeon), summing to 21 min.", "Together these used 36 vCPU-hours.", "These runs were for 3 cuts of its faces together."]}}